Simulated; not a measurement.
{"material": "Pnma TiB(101) on P6/mmm YGa₂(10-11)", "family": "joints between two conductors", "design": {"substrate": "YGa2", "film": "TiB", "fit": 1}, "method": "One abrupt interface between two stoichiometric slabs in vacuum, at 0 K, with the film strained to the substrate. Indices are on the axes of each space group's standard setting. Each crystal was relaxed beforehand in r²SCAN+rVV10 in VASP. The learned potential PET-MAD ranked its faces and endings, and with D3 chose the arrangement, and but for magnetic metals and some other magnets set the film's thinning and inner displacements and each slab's far face, which DFT holds as they are. r²SCAN+rVV10 in our DFT code (PAW, 480 eV, dipole correction) relaxed up to 6 Å on each side of the interface, and the same atoms of each slab alone, for up to three pairs of endings. The values are those of the pair with the highest work of separation less the cost of its two cuts, which is the potential's less what the bare slabs gain in DFT.", "check_against_measurements": {"summary": "The works were compared with published values for 30 pairs. The 6 pairs of solid elements, whose values rest on estimated surface energies, were 0.27 J/m² off (root mean square), but the 24 of a metal on a carbide, nitride or boride, mostly measured as liquid drops and then raised by 28% (the median by which the solid metals' calculated surface energies exceed their liquids' measured surface tensions), were 1.3 J/m² too high on average, and their differences hardly beat predicting none (1.15 against 1.26 J/m²). The work functions of 41 faces, nearly all of elements, were 0.31 eV off, and 0.11 eV too low on average. Works between other compounds, and the distance, are unchecked. About a fifth of the library was added after this comparison: most of its magnets, ordered alloys and semimetals, every crystal of over 24 atoms, and those with Pr, Nd or a noble gas.", "properties": {"work of separation": {"bar": "missed, with an error in a change of 1.18 J/m², against a bar of 0.45 and 1.44 for predicting no change", "least_change_taken_as_resolved": "1.45 J/m²"}, "contact potential": {"bar": "missed, with an error in a change of 0.41 eV, against a bar of 0.30 and 0.82 for predicting no change", "least_change_taken_as_resolved": "0.45 eV"}}}, "warnings": ["Nothing tests how far the two crystals would react in time, or whether this interface could be grown. Other faces, endings or oxygen contents can give very different values."], "caution": "Some of these results are doubtful; see the notes after them.", "substrate": {"formula": "YGa2", "space_group": "P6/mmm", "lattice_lengths_A": [4.164, 4.164, 4.111], "face": "(10-11)", "cells_in_the_ending": 1, "outer_planes_before_relaxing": "Ga, Y at 0.5 Å, Ga at 0.9 Å, Ga at 2.7 Å", "on_the_relaxed_bare_face": "each element's outermost atom lies at a depth of 0.0 Å for Ga and 0.4 Å for Y", "bare_work_function_eV": 4.16}, "film": {"formula": "TiB", "space_group": "Pnma", "lattice_lengths_A": [6.101, 3.047, 4.554], "face": "(101)", "cells_in_the_ending": 1, "outer_planes_before_relaxing": "TiB, B at 0.5 Å, B₂ at 1.1 Å, Ti at 1.5 Å", "on_the_relaxed_bare_face": "each element's outermost atom lies at a depth of 0.0 Å for Ti and 0.3 Å for B", "note": "The lattice lengths are the unstrained crystal's, and the bare levels the strained film's.", "bare_work_function_eV": 4.09}, "fit": "2 cells of TiB(101) on 2 of YGa₂(10-11), with [010] along [11-2-3], in 45.5 Å² and 94 atoms; the film is strained by +2.2% and −4.0% in the plane and +0.4% along its normal", "values": {"work_of_separation_J_per_m2": 3.02, "shortest_distance_across_A": 2.19, "contact_potential_eV": -0.06}, "standard_errors": {"work_of_separation_J_per_m2": 0.07, "contact_potential_eV": 0.08, "shortest_distance_across_A": 0.22}, "definitions": {"work_of_separation_J_per_m2": "The energy to part the interface into two relaxed slabs, with the film still strained.", "shortest_distance_across_A": "The shortest distance between an atom of the substrate and one of the film.", "contact_potential_eV": "The film's work function less the substrate's, on the bare faces that join.", "standard_errors": "Rough allowances for tied endings, a field in a slab, charge in r²SCAN's bands or a semimetal's gap on the k-mesh. They aren't statistical, and leave out the method's own error."}, "search": ["the learned potential PET-MAD, with D3's dispersion, relaxed 48 placings of 3 pairs of endings, and has a work of separation of 3.23 J/m² for this one", "YGa₂ ends, before relaxing and in one cell of its face, in Ga, Y at 0.5 Å, Ga at 0.9 Å, Ga at 2.7 Å", "TiB ends, before relaxing and in one cell of its face, in TiB, B at 0.5 Å, B₂ at 1.1 Å, Ti at 1.5 Å"], "other_endings": ["in the same DFT with TiB ending in Ti, Ti at 0.4 Å, TiB at 1.4 Å, B at 1.8 Å, which ranks 0.14 J/m² behind: contact potential −0.22 eV and work of separation 2.87 J/m², with a bare work function of 3.94 eV for TiB and Ti–Ga nearest across (its joined cell's furthest atom, of Ga, moved 0.44 Å)", "in the same DFT with TiB ending in Ti, TiB at 1.0 Å, B at 1.4 Å, B₂ at 2.0 Å, which ranks 0.31 J/m² behind: contact potential −0.83 eV and work of separation 2.87 J/m², with a bare work function of 3.33 eV for TiB and B–Ga nearest across (its joined cell's furthest atom, of Ga, moved 1.63 Å; less sure, for a rearranged joined cell and the start of a reaction or of mixing)", "another pair of endings ties with the first, in this ranking or in the potential's alone, so its values could have come first"], "bonding": "shortest distance across 2.19 Å (B–Ga, the film's atom first); contacts within 1.17 times their covalent radii and 0.7 Å of both atoms' shortest: B–Ga 13.2 per nm² at 2.19–2.37 Å, Ti–Ga 13.2 per nm² at 2.57–2.81 Å, B–Y 13.2 per nm² at 2.66–2.83 Å, Ti–Y 6.6 per nm² at 3.05–3.33 Å", "structure": {"cell_A": [[-2.082, 5.468, 0.0], [-6.246, -5.468, 0.0], [0.0, 0.0, 40.32]], "symbols": "Ga Y Ga Ga Y Ga Ga Y Ga Ga Y Ga Ga Y Ga Ga Y Ga Ga Y Ga Ga Y Ga Ga Y Ga Ga Y Ga Ti Ti Ti B B B B Ti Ti Ti Ti B B B B Ti Ti Ti Ti B B B B Ti Ti Ti Ti B B B B Ti Ti Ti Ti B B B B Ti Ti Ti Ti B B B B Ti Ti Ti Ti B B B B Ti Ti Ti Ti B B B B Ti", "substrate_atoms": 30, "positions_from_the_learned_potential_A": [[-2.09, 3.34, 6.84], [-6.26, -4.15, 7.23], [-6.26, -0.99, 7.49], [-2.09, 0.6, 9.42], [-2.08, 3.81, 9.92], [-6.25, -4.03, 10.35], [-6.25, -2.42, 12.14], [-2.08, 0.71, 12.59], [-2.08, 3.84, 13.04], [-6.25, -5.4, 14.8], [-6.31, -2.35, 15.31], [-2.09, 0.62, 15.96], [-2.22, 2.46, 17.55], [-4.44, 0.1, 18.19], [-6.29, -2.47, 18.66], [-4.17, -2.13, 6.84], [-4.17, 1.32, 7.23], [-2.09, -0.99, 7.49], [-6.25, 0.6, 9.42], [-4.16, -1.66, 9.92], [-4.17, 1.44, 10.35], [-4.16, 3.05, 12.14], [-6.25, 0.71, 12.59], [-4.16, -1.63, 13.04], [-4.14, 0.02, 14.77], [-4.12, 3.04, 15.2], [-6.2, 0.84, 15.7], [-4.13, -2.87, 17.43], [-7.85, 0.08, 17.97], [-2.13, -1.43, 17.96], [-1.65, 3.94, 33.48], [-3.35, 1.75, 33.01], [-6.37, 0.61, 32.2], [-4.16, -0.12, 31.91], [-0.29, -0.23, 31.72], [-7.3, -1.3, 31.22], [-4.45, 1.33, 30.97], [-2.24, 0.6, 30.73], [-5.27, -0.54, 29.86], [-8.08, -0.03, 29.44], [-3.8, 1.57, 28.54], [-2.63, 3.58, 28.29], [-6.03, 0.74, 28.08], [-4.72, -0.33, 27.58], [-0.83, -0.44, 27.35], [-6.94, -1.16, 27.09], [-2.66, 0.43, 26.2], [-5.48, 0.95, 25.79], [-2.24, 5.28, 24.9], [-6.26, -0.91, 24.64], [-3.43, 1.71, 24.44], [-3.16, 3.38, 23.94], [-6.54, 0.55, 23.69], [-4.34, -0.19, 23.42], [-7.32, -1.3, 22.55], [-2.83, 1.92, 22.22], [-5.88, 0.82, 21.16], [-3.7, 0.04, 20.91], [-8.08, -0.03, 20.67], [-6.82, -1.11, 20.28], [-3.89, 1.55, 20.27], [-2.74, 3.47, 19.98], [-0.61, 1.21, 33.48], [-2.31, -0.99, 33.01], [-5.33, -2.12, 32.2], [-5.2, 2.61, 31.91], [-1.33, 2.5, 31.72], [-6.26, -4.03, 31.22], [-3.41, -1.4, 30.97], [-3.28, 3.33, 30.73], [-4.23, -3.28, 29.86], [-7.04, -2.76, 29.44], [-2.76, -1.16, 28.54], [-1.59, 0.84, 28.29], [-4.98, -2.0, 28.08], [-3.68, -3.06, 27.58], [-1.87, 2.3, 27.35], [-5.9, -3.9, 27.09], [-3.7, 3.17, 26.2], [-4.44, -1.78, 25.79], [-1.2, 2.55, 24.9], [-5.22, -3.65, 24.64], [-2.39, -1.03, 24.44], [-2.13, 0.63, 23.94], [-5.5, -2.19, 23.69], [-5.38, 2.55, 23.43], [-6.29, -4.06, 22.56], [-1.81, -0.8, 22.18], [-4.83, -1.94, 21.19], [-4.71, 2.8, 21.03], [-7.07, -2.78, 20.87], [-5.85, -3.87, 20.33], [-2.86, -1.22, 20.14], [-1.76, 0.8, 19.86]], "relaxed_positions_A": [[-2.09, 3.34, 6.84], [-6.26, -4.15, 7.23], [-6.26, -0.99, 7.49], [-2.09, 0.6, 9.42], [-2.08, 3.81, 9.92], [-6.25, -4.03, 10.35], [-6.25, -2.42, 12.14], [-2.08, 0.71, 12.59], [-2.08, 3.84, 13.04], [-6.19, -5.52, 14.9], [-6.23, -2.37, 15.33], [-2.09, 0.74, 15.83], [-2.35, 2.44, 17.56], [-4.47, -0.05, 18.16], [-6.41, -2.39, 18.63], [-4.17, -2.13, 6.84], [-4.17, 1.32, 7.23], [-2.09, -0.99, 7.49], [-6.25, 0.6, 9.42], [-4.16, -1.66, 9.92], [-4.17, 1.44, 10.35], [-4.16, 3.05, 12.14], [-6.25, 0.71, 12.59], [-4.16, -1.63, 13.04], [-4.17, -0.08, 14.87], [-4.17, 3.03, 15.21], [-6.18, 0.94, 15.69], [-3.63, -2.95, 18.93], [-7.69, 0.27, 18.01], [-1.93, -1.07, 17.83], [-1.65, 4.03, 33.47], [-3.36, 1.83, 33.0], [-6.38, 0.7, 32.18], [-4.17, -0.04, 31.89], [-0.3, -0.15, 31.71], [-7.31, -1.21, 31.2], [-4.46, 1.42, 30.96], [-2.24, 0.69, 30.71], [-5.28, -0.45, 29.85], [-8.08, 0.06, 29.42], [-3.81, 1.66, 28.53], [-2.63, 3.66, 28.28], [-6.03, 0.83, 28.06], [-4.72, -0.24, 27.56], [-0.84, -0.35, 27.34], [-6.94, -1.07, 27.08], [-2.67, 0.52, 26.19], [-5.48, 1.04, 25.77], [-2.24, 5.37, 24.88], [-6.27, -0.83, 24.62], [-3.43, 1.8, 24.41], [-3.16, 3.46, 23.91], [-6.55, 0.63, 23.67], [-4.35, -0.11, 23.4], [-7.35, -1.22, 22.55], [-2.84, 2.01, 22.14], [-5.89, 0.88, 21.16], [-3.69, 0.13, 20.88], [-8.1, 0.05, 20.7], [-6.84, -1.03, 20.3], [-3.93, 1.62, 20.16], [-2.75, 3.57, 19.92], [-0.61, 1.3, 33.47], [-2.31, -0.9, 33.0], [-5.34, -2.04, 32.18], [-5.21, 2.7, 31.89], [-1.34, 2.59, 31.71], [-6.26, -3.95, 31.2], [-3.41, -1.32, 30.96], [-3.28, 3.42, 30.71], [-4.24, -3.19, 29.85], [-7.04, -2.68, 29.42], [-2.77, -1.07, 28.53], [-1.59, 0.93, 28.28], [-4.99, -1.91, 28.06], [-3.68, -2.98, 27.56], [-1.88, 2.39, 27.34], [-5.9, -3.81, 27.08], [-3.71, 3.26, 26.19], [-4.44, -1.7, 25.77], [-1.2, 2.63, 24.88], [-5.23, -3.56, 24.62], [-2.39, -0.94, 24.41], [-2.13, 0.72, 23.91], [-5.51, -2.1, 23.67], [-5.39, 2.63, 23.41], [-6.3, -3.98, 22.55], [-1.83, -0.71, 22.12], [-4.85, -1.84, 21.19], [-4.71, 2.88, 21.05], [-7.09, -2.69, 20.86], [-5.85, -3.78, 20.33], [-2.9, -1.15, 20.08], [-1.74, 0.89, 19.82]], "largest_force_eV_per_A": 0.014}, "notes_on_the_results": {"warnings": ["The joined cell has rearranged, moving an atom of Ga in YGa₂ by 1.5 Å, and another search could end elsewhere."]}, "run_times": ["structure search with the learned potential PET-MAD and D3 (94 atoms): 206 s on 16 vCPUs (AMD EPYC).", "r²SCAN+rVV10 relaxation of a slab in our DFT code, 7 runs (30 to 94 atoms): 43 to 523 s each on 16 vCPUs (AMD EPYC, Intel Xeon).", "r²SCAN+rVV10 single point of a slab in our DFT code, 7 runs (30 to 94 atoms): 27 to 184 s each on 16 vCPUs (AMD EPYC, Intel Xeon)."]}